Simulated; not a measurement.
{"formula": "MgZn3O4", "space_group": "Pmn2_1", "property": "Pockels effect", "method": {"name": "r²SCAN perturbation theory for χ⁽²⁾, the Raman tensors, the Born charges and the vibrations at Γ, in a clamped cell at 0 K and at low optical frequency", "program": "The DFT code, with our own scripts for combining those by Veithen, Gonze and Ghosez's formula", "known_error": "In our tests on ten bulk crystals with gaps over 1.5 eV in r²SCAN, a main entry was typically 16% from the measured one and 0.6 to 1.3 times it, but three or four times off against films of AlN and GaN, and other entries were rougher."}, "notes": ["r is in Voigt's notation, with x, y and z along a, b and c. Symmetry gives the entries that aren't listed, and all change sign in the inverted crystal.", "Each largest value is over all polarisations of the light and directions of the field. The field's sense, which isn't given, is the one that makes r positive, and its parts' signs follow that.", "A field E changes the refractive index n by −n³rE/2.", "r²SCAN can make the gap of an oxide of Zn far too narrow and the electrons' response too large, as in our tests it made ZnO's d₃₃ three times what Zu et al. (arXiv:2304.14532) measured.", "The remaining notes are on the crystal's structure and ground state.", "The gap of an oxide of Zn, Cd, In or tetravalent Sn in r²SCAN is often half the real one."], "values": {"largest_r_pm_per_V": 3.42, "largest_n3r_pm_per_V": 25.5, "largest_n3r_over_the_permittivity_along_the_field_pm_per_V": 3.0, "of_the_largest_r": {"light_polarised": "along c", "field": "along c", "electrons_part_pm_per_V": 2.86, "ions_part_pm_per_V": 0.56, "clamped_permittivity_along_the_field": 8.51, "vibrations_that_give_most": [{"frequency_cm-1": 410, "part_pm_per_V": 0.63, "kinetic_energy": "72% on O and 20% on Mg"}]}, "r_pm_per_V": {"r33": -3.42, "r13": 1.5, "r23": 1.5, "r42": 1.24, "r51": 1.23}, "electrons_parts_pm_per_V": {"r33": -2.86, "r13": 0.99, "r23": 0.99, "r42": 0.97, "r51": 0.97}, "ions_parts_pm_per_V": {"r33": -0.56, "r13": 0.51, "r23": 0.51, "r42": 0.27, "r51": 0.25}, "refractive_indices_for_light_polarised": {"along a": 1.939, "along b": 1.936, "along c": 1.955}}, "structure": {"cell": {"a": 6.486, "b": 5.617, "c": 5.187}, "sites": [["Mg", "2a", 0, 0.1659, 0], ["Zn", "2a", 0, 0.8307, 0.4997], ["Zn", "4b", 0.2499, 0.3342, 0.5], ["O", "2a", 0, 0.1657, 0.6195], ["O", "2a", 0, 0.8339, 0.1175], ["O", "4b", 0.2487, 0.3326, 0.1178]], "relaxed_in": "r²SCAN", "starting_structure": "a calculated one from the Alexandria database"}, "ground_state": {"method": "r²SCAN", "program": "dft", "energy_above_hull_meV_per_atom": 24, "magnetic_order": "none"}, "notes_on_the_results": {"notes": ["The electrons' response keeps r²SCAN's own gap, which is about 2.0 eV on its k-mesh, though a mesh can miss the band edges. The cell is clamped, as above its acoustic resonances, so the part that a piezoelectric strain adds is left out.", "The product n³r is largest for about the same light and field as r.", "The ratio of n³r to the clamped permittivity along the field is largest for about the same light and field as r."]}, "run_times": {"this_property": ["r²SCAN DFPT Raman tensors and χ⁽²⁾ with their ground state (16 atoms, 80 k-points, 210-point k-mesh for the density and further k-points of its own for the field's response): 4.7 min on 16 vCPUs (AMD EPYC).", "r²SCAN DFPT Γ-point phonons, permittivity and Born charges with their ground state (16 atoms, 96 k-points, further k-points of its own for the field's response): 77 s on 16 vCPUs (AMD EPYC).", "Together these used 95 vCPU-minutes."]}}